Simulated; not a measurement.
{"material": "amorphous SiO₂/largely crystalline HfO₂ with an oxide layer of 75% Sc and 25% Ga", "family": "dipole layers between amorphous silica and largely crystalline hafnia", "design": {"dopant": "Ga", "codopant": "Sc", "share": 75}, "added_cations_1e14_per_cm2": {"Ga": 1.81, "Sc": 5.44}, "method": "Learned potentials made this structure. NEP89 quenched the two films, and PET-MAD relaxed them, and then, with every mass set to 25 u, melted the middle of the stack at 5000 K, held it at 3200 K for 4.5 ps, cooled it to 1400 K in 9 ps and then to 100 K, and relaxed it. r²SCAN at 500 eV (PAW, Γ point, dipole correction) then relaxed it for up to 12 steps, towards 0.12 eV/Å. Atoms tagged 0 stayed where the potentials put them, and those tagged 2 moved as one body. The undoped stacks' and crystalline oxides' values were calculated beforehand in the DFT code, with the same PAW files. A threshold shift is the vacuum step of a blank, which is the same stack with a layer of HfO₂, less this stack's.", "check_against_measurements": "This method missed its check: for six elements, differences between mean shifts were 0.32 V off, where 0.25 was allowed and predicting no change gives 0.44. That supports a large change's direction, and not its size. The other quantities are unchecked. No measured shift was compared for Ga. Measured with Sc alone, in other stacks: −0.05 V for a whole film of its oxide, with fixed charge taken out (Adachi et al., ECS Transactions 11(4), 157, 2007).", "limits": "There is no silicon channel, gate metal or fixed charge, and the layer was put at the interface by hand. The potentials have no explicit long-range electrostatics. PET-MAD's energies favour large dipoles more than r²SCAN's do, so it probably exaggerates differences between layers. The slab's free faces can set its gap. The melt's height is fixed by an assumed volume for each oxide, which the added thickness mostly repeats.", "note": "This is one small glass. Its step scatters from glass to glass by 0.6 to 1.2 V, depending on the layer, so only the mean of many is a prediction. A state's shares are as the DFT code divides it among the atoms, and another division would give other shares.", "zero_of_the_shifts": "The blank only adds HfO₂ to HfO₂, which should shift nothing, yet its vacuum step lies 0.26 ± 0.05 V from that of the stack with no layer, for an unknown cause. So the zero of these shifts is unsure by about that much, and those from the blank were mostly more negative than the measured ones. This layer's mean shift is negative from the blank and positive from the stack with no layer, so the calculation doesn't show which way it moves a threshold.", "threshold_shift_of_all_cells_V": {"mean": -0.206, "standard_error": 0.065, "cells": 125, "mean_from_the_stack_with_no_layer": 0.062}, "r2SCAN": {"vacuum_step_hafnia_less_silica_eV": -1.614, "slab_gap_eV": 3.944, "highest_filled_state_shares": {"Si": 0.01, "O": 0.93, "Hf": 0.01, "Sc": 0.05, "Ga": 0.0}, "lowest_empty_state_shares": {"Si": 0.0, "O": 0.38, "Hf": 0.62, "Sc": 0.0, "Ga": 0.0}, "threshold_shift_V": -0.219, "largest_force_left_eV_per_angstrom": 0.119, "dopants": {"Ga": {"effective_coordination_number": 3.72, "oxygen_bond_angstrom": 1.863, "share_of_its_oxygens_on_Si": 0.71, "share_of_its_oxygens_on_Hf": 0.29}, "Sc": {"effective_coordination_number": 4.76, "oxygen_bond_angstrom": 2.07, "share_of_its_oxygens_on_Si": 0.46, "share_of_its_oxygens_on_Hf": 0.58}}, "Si_O_Si_bridges": 41, "oxygens_on_one_Si": 14, "O_O_bonds": 0}, "structure_from_the_learned_potentials": {"cell_angstrom": [10.5, 10.5, 29.0], "elements": "Si O O O O Si O Si O O O O O O O O Si O O O O Si Si O Si Si Si Si O O O O O O O O O Si O O O Si Si O O O Si O Si Si Si Si O O Si O O O O O O O Si Si O O Si Si O Si O O Hf O O O Hf O O Hf O Hf Hf Hf O O O Hf Hf Hf O O O O O O O O O O O Hf O Hf Hf O O O Hf Hf O Hf O Hf O O O O O Hf Hf O O O O O Hf O O O O Hf Hf O Hf O O O O O O O Hf Hf O Sc O Sc Sc O O O Ga O O O Sc O O O Ga O Sc Sc", "tags": "11111001100110100000000001110111011111111100100110011011011010110000000121211111112121121212121212212222112111111121222221222111221221112222122211111111111111111111", "positions_angstrom": [[9.21, 9.854, 13.473], [7.274, 4.02, 11.364], [1.339, 5.725, 15.07], [3.771, 6.93, 11.265], [4.176, 10.445, 10.556], [8.188, 0.898, 6.907], [1.486, 5.811, 5.258], [2.691, 0.247, 11.128], [1.66, 5.975, 12.448], [5.612, 6.841, 7.255], [10.018, 4.666, 8.518], [9.723, 0.363, 12.266], [2.989, 0.853, 14.938], [2.063, 1.444, 7.878], [8.83, 9.514, 10.33], [3.98, 1.221, 5.93], [5.26, 0.381, 6.5], [0.76, 6.857, 7.574], [5.217, 0.581, 8.101], [10.128, 4.132, 6.011], [8.543, 2.496, 7.234], [6.962, 6.324, 8.053], [1.515, 7.2, 6.168], [6.756, 0.891, 6.095], [4.861, 9.972, 9.209], [2.603, 5.792, 11.122], [9.119, 0.585, 10.763], [7.092, 7.107, 15.127], [9.312, 0.175, 5.933], [10.406, 8.925, 14.082], [8.648, 6.355, 11.269], [3.378, 4.361, 11.164], [3.102, 7.544, 6.381], [8.142, 8.774, 12.741], [2.616, 1.87, 11.202], [2.786, 7.746, 14.257], [6.259, 9.351, 9.782], [3.006, 2.476, 14.949], [1.715, 10.296, 9.93], [10.171, 1.275, 9.662], [6.6, 5.598, 9.45], [6.792, 2.514, 11.828], [1.259, 4.335, 5.972], [4.125, 8.691, 8.516], [1.652, 5.81, 9.807], [7.865, 5.227, 7.188], [2.407, 1.551, 6.248], [1.919, 3.015, 16.036], [2.33, 6.155, 13.922], [0.943, 5.465, 8.395], [9.067, 4.085, 7.267], [7.733, 9.173, 9.192], [3.944, 9.34, 16.193], [0.387, 9.993, 7.797], [8.009, 7.213, 12.514], [5.639, 7.576, 14.398], [1.448, 0.438, 5.552], [7.735, 1.492, 10.913], [5.159, 2.495, 11.627], [7.754, 7.709, 8.486], [3.064, 3.047, 13.437], [8.077, 10.421, 8.252], [7.26, 5.517, 10.899], [3.6, 2.94, 11.892], [0.643, 8.482, 5.615], [5.111, 9.277, 6.176], [0.287, 9.986, 6.174], [4.492, 8.036, 7.059], [2.027, 2.975, 5.514], [0.948, 0.635, 8.799], [1.867, 4.512, 7.475], [1.036, 0.984, 17.98], [8.607, 9.653, 22.203], [6.433, 4.728, 18.425], [4.726, 9.646, 23.689], [6.146, 2.455, 19.643], [10.217, 0.895, 19.555], [6.076, 0.339, 17.768], [8.873, 9.678, 20.094], [2.56, 6.149, 18.261], [3.443, 8.03, 18.356], [4.912, 8.059, 19.667], [0.772, 0.892, 23.3], [2.133, 9.631, 17.867], [7.492, 0.904, 21.92], [6.726, 5.869, 16.119], [1.088, 7.535, 17.827], [6.024, 0.899, 23.314], [8.006, 6.192, 17.849], [3.364, 6.138, 22.209], [9.639, 3.237, 15.083], [1.918, 9.64, 23.728], [6.537, 7.643, 18.514], [4.727, 6.141, 23.691], [3.974, 6.074, 19.939], [1.919, 6.137, 23.728], [0.901, 9.578, 19.556], [7.172, 6.153, 23.742], [1.922, 2.638, 23.727], [8.911, 6.155, 19.876], [4.777, 4.397, 21.726], [0.775, 7.89, 23.305], [4.773, 0.894, 21.728], [0.774, 4.39, 23.304], [2.205, 2.63, 18.169], [3.6, 2.56, 20.035], [4.73, 2.649, 23.683], [6.905, 2.826, 16.501], [7.672, 2.705, 18.323], [10.417, 7.803, 19.607], [8.529, 0.194, 14.642], [4.903, 0.786, 19.561], [7.048, 2.362, 13.373], [10.326, 4.432, 19.626], [10.02, 0.904, 21.716], [3.557, 0.933, 17.92], [10.024, 7.898, 21.721], [4.777, 7.889, 21.731], [9.977, 9.653, 23.674], [6.023, 4.4, 23.316], [8.61, 6.153, 22.209], [3.798, 4.123, 18.046], [7.495, 7.901, 21.923], [7.172, 2.651, 23.736], [7.169, 9.651, 23.733], [8.676, 0.894, 18.16], [4.95, 4.154, 19.677], [6.187, 9.699, 19.99], [2.246, 0.89, 21.912], [9.978, 6.148, 23.682], [8.909, 2.677, 20.094], [8.608, 2.654, 22.205], [3.363, 9.64, 22.211], [3.654, 9.732, 20.106], [7.561, 9.55, 18.493], [0.902, 2.689, 19.761], [10.021, 4.401, 21.72], [2.25, 7.888, 21.919], [7.494, 4.406, 21.925], [2.246, 4.389, 21.914], [1.084, 6.116, 19.936], [9.98, 2.649, 23.676], [6.025, 7.897, 23.318], [3.362, 2.641, 22.206], [9.49, 6.173, 16.472], [5.287, 4.425, 16.515], [3.932, 6.141, 16.626], [4.72, 0.661, 16.262], [1.924, 9.647, 14.338], [9.089, 8.145, 18.079], [6.462, 6.62, 11.953], [4.47, 2.736, 15.662], [4.13, 7.641, 15.619], [1.103, 9.45, 16.235], [2.376, 10.025, 12.494], [8.074, 6.51, 13.958], [10.047, 8.066, 16.132], [1.192, 4.512, 17.977], [3.884, 5.568, 13.86], [7.811, 8.256, 15.973], [4.776, 6.757, 12.776], [9.009, 4.24, 18.035], [8.128, 2.124, 14.951], [0.15, 4.478, 16.054]]}, "structure_after_r2SCAN": {"cell_angstrom": [10.5, 10.5, 29.0], "elements": "Si O O O O Si O Si O O O O O O O O Si O O O O Si Si O Si Si Si Si O O O O O O O O O Si O O O Si Si O O O Si O Si Si Si Si O O Si O O O O O O O Si Si O O Si Si O Si O O Hf O O O Hf O O Hf O Hf Hf Hf O O O Hf Hf Hf O O O O O O O O O O O Hf O Hf Hf O O O Hf Hf O Hf O Hf O O O O O Hf Hf O O O O O Hf O O O O Hf Hf O Hf O O O O O O O Hf Hf O Sc O Sc Sc O O O Ga O O O Sc O O O Ga O Sc Sc", "tags": "11111001100110100000000001110111011111111100100110011011011010110000000121211111112121121212121212212222112111111121222221222111221221112222122211111111111111111111", "positions_angstrom": [[9.369, 9.681, 13.459], [7.343, 3.918, 11.242], [1.586, 5.573, 15.077], [3.909, 6.78, 11.228], [4.181, 10.411, 10.564], [8.188, 0.898, 6.907], [1.486, 5.811, 5.258], [2.693, 0.184, 11.126], [1.802, 5.861, 12.452], [5.612, 6.841, 7.255], [10.018, 4.666, 8.518], [9.858, 0.216, 12.26], [3.377, 0.531, 14.919], [2.063, 1.444, 7.878], [8.866, 9.457, 10.308], [3.98, 1.221, 5.93], [5.26, 0.381, 6.5], [0.76, 6.857, 7.574], [5.217, 0.581, 8.101], [10.128, 4.132, 6.011], [8.543, 2.496, 7.234], [6.962, 6.324, 8.053], [1.515, 7.2, 6.168], [6.756, 0.891, 6.095], [4.861, 9.972, 9.209], [2.708, 5.676, 11.094], [9.195, 0.497, 10.792], [7.406, 6.834, 15.153], [9.312, 0.175, 5.933], [10.59, 8.807, 14.101], [8.773, 6.214, 11.195], [3.45, 4.227, 11.17], [3.102, 7.544, 6.381], [8.338, 8.586, 12.724], [2.655, 1.8, 11.26], [3.091, 7.552, 14.218], [6.268, 9.361, 9.779], [3.402, 2.157, 14.954], [1.722, 10.276, 9.914], [10.191, 1.256, 9.687], [6.616, 5.591, 9.445], [6.9, 2.456, 11.841], [1.259, 4.335, 5.972], [4.125, 8.691, 8.516], [1.719, 5.735, 9.801], [7.865, 5.227, 7.188], [2.407, 1.551, 6.248], [2.346, 2.69, 16.068], [2.547, 5.975, 13.894], [0.943, 5.465, 8.395], [9.067, 4.085, 7.267], [7.74, 9.172, 9.188], [4.245, 8.994, 16.265], [0.387, 9.993, 7.797], [8.194, 7.03, 12.494], [5.935, 7.287, 14.464], [1.448, 0.438, 5.552], [7.819, 1.381, 10.994], [5.274, 2.37, 11.637], [7.754, 7.709, 8.486], [3.33, 2.831, 13.494], [8.077, 10.421, 8.252], [7.358, 5.43, 10.842], [3.723, 2.818, 11.905], [0.643, 8.482, 5.615], [5.111, 9.277, 6.176], [0.287, 9.986, 6.174], [4.492, 8.036, 7.059], [2.027, 2.975, 5.514], [0.948, 0.635, 8.799], [1.867, 4.512, 7.475], [1.533, 0.603, 17.962], [9.18, 9.26, 22.201], [6.953, 4.364, 18.455], [5.3, 9.253, 23.687], [6.661, 2.056, 19.595], [10.732, 0.498, 19.541], [6.522, -0.092, 17.704], [9.408, 9.265, 20.072], [3.042, 5.787, 18.293], [3.931, 7.653, 18.392], [5.421, 7.681, 19.67], [1.346, 0.498, 23.298], [2.593, 9.236, 17.794], [8.065, 0.511, 21.918], [7.11, 5.57, 16.137], [1.585, 7.168, 17.818], [6.597, 0.506, 23.311], [8.453, 5.809, 17.872], [3.938, 5.744, 22.207], [10.05, 2.91, 15.086], [2.491, 9.246, 23.725], [7.036, 7.252, 18.536], [5.3, 5.748, 23.688], [4.506, 5.682, 19.944], [2.492, 5.743, 23.725], [1.42, 9.201, 19.549], [7.745, 5.76, 23.739], [2.495, 2.245, 23.724], [9.426, 5.767, 19.871], [5.35, 4.004, 21.723], [1.348, 7.497, 23.302], [5.346, 0.501, 21.726], [1.347, 3.996, 23.301], [2.702, 2.258, 18.172], [4.128, 2.174, 20.038], [5.303, 2.256, 23.68], [7.327, 2.53, 16.523], [8.196, 2.333, 18.31], [10.912, 7.446, 19.583], [8.598, 0.034, 14.564], [5.412, 0.397, 19.531], [7.226, 2.453, 13.387], [10.844, 4.061, 19.621], [10.593, 0.51, 21.714], [4.044, 0.591, 17.91], [10.597, 7.505, 21.718], [5.35, 7.496, 21.729], [10.55, 9.26, 23.672], [6.597, 4.006, 23.313], [9.183, 5.76, 22.206], [4.32, 3.73, 18.038], [8.068, 7.508, 21.921], [7.746, 2.257, 23.733], [7.743, 9.257, 23.73], [9.161, 0.512, 18.165], [5.47, 3.759, 19.672], [6.718, 9.331, 19.959], [2.819, 0.496, 21.91], [10.551, 5.754, 23.68], [9.427, 2.303, 20.084], [9.181, 2.26, 22.202], [3.936, 9.247, 22.208], [4.195, 9.356, 20.115], [8.052, 9.171, 18.449], [1.418, 2.306, 19.754], [10.595, 4.008, 21.717], [2.824, 7.495, 21.917], [8.068, 4.013, 21.922], [2.82, 3.996, 21.912], [1.588, 5.757, 19.951], [10.553, 2.256, 23.674], [6.599, 7.503, 23.316], [3.936, 2.248, 22.203], [9.841, 5.798, 16.433], [5.734, 4.054, 16.514], [4.283, 5.771, 16.58], [5.143, 0.293, 16.235], [2.144, 9.436, 14.316], [9.572, 7.757, 18.042], [6.62, 6.494, 11.97], [4.886, 2.375, 15.638], [4.418, 7.307, 15.621], [1.446, 9.077, 16.225], [2.386, 9.915, 12.468], [8.339, 6.288, 13.912], [10.43, 7.671, 16.067], [1.693, 4.158, 17.994], [4.076, 5.353, 13.773], [8.184, 7.971, 15.972], [4.922, 6.596, 12.74], [9.542, 3.851, 18.009], [8.414, 1.985, 14.851], [0.558, 4.133, 16.081]]}, "run_times": ["melt and quench of 2 cells with the learned potential PET-MAD, 64 runs (164 atoms): 4,152 to 5,146 s each on 4 vCPUs (AMD EPYC).", "r²SCAN relaxation, 127 runs (164 atoms): 97 to 1,127 s each on 16 vCPUs (AMD EPYC, Intel Xeon).", "HSE06 single point, 4 runs (164 atoms): 407 to 981 s each on 16 vCPUs (AMD EPYC, Intel Xeon)."]}